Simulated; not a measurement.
{"formula": "Fe2MnGa", "space_group": "Fm-3m", "property": "cell", "units": {"volume": "Å³ per atom", "a": "Å"}, "notes": ["A calculated cell leaves out zero-point and thermal expansion, unless its method names them.", "The starting structure is a calculated one from the Materials Project, with 4 atoms in the primitive cell.", "Each ground state has the lowest of a few collinear magnetic orders, which needn't be the real crystal's.", "A method without structure_from relaxed the crystal itself. Its time sums all of its runs on this crystal, with any search of magnetic orders. A method with structure_from starts from that ground state, whose runs its time leaves out, and so does one with relaxed_again_from, which then relaxes the crystal by its own method. Runs on elements and free atoms, which many crystals share, are mostly left out too. Machines differ, so like runs' times can differ severalfold. K-points are counted before symmetry."], "calculated": {"learned potentials": [{"method": "MACE-MPA-0 (a learned potential that was trained on PBE), at its own relaxed structure and not DFT's", "program": "UPET 0.3.1; MACE 0.3.16; ASE 3.30", "calculation": "a look by learned potentials", "qualified_as": {"volume": "in space group I4/mmm"}, "values": {"volume": 12.21}, "vCPU_hours": 0.65, "longest_run": "The learned potentials MACE-MPA-0, PET-MAD, PET-OMat and PET-OMATPES, relaxation in each (10 atoms): 41 s on 4 vCPUs (AMD EPYC)", "time_is_shared_with": ["PET-OMATPES", "PET-OMat"]}, {"method": "PET-OMat (a learned potential that was trained on PBE), at its own relaxed structure and not DFT's", "program": "UPET 0.3.1; MACE 0.3.16; ASE 3.30", "calculation": "a look by learned potentials", "qualified_as": {"volume": "in space group I4/mmm"}, "values": {"volume": 12.08}, "vCPU_hours": 0.65, "longest_run": "The learned potentials MACE-MPA-0, PET-MAD, PET-OMat and PET-OMATPES, relaxation in each (10 atoms): 41 s on 4 vCPUs (AMD EPYC)", "time_is_shared_with": ["PET-OMATPES", "MACE-MPA-0"]}, {"method": "PET-OMATPES (a learned potential that was trained on r²SCAN), at its own relaxed structure and not DFT's", "program": "UPET 0.3.1; MACE 0.3.16; ASE 3.30", "calculation": "a look by learned potentials", "qualified_as": {"volume": "in space group I4/mmm"}, "values": {"volume": 12.89}, "vCPU_hours": 0.65, "longest_run": "The learned potentials MACE-MPA-0, PET-MAD, PET-OMat and PET-OMATPES, relaxation in each (10 atoms): 41 s on 4 vCPUs (AMD EPYC)", "time_is_shared_with": ["PET-OMat", "MACE-MPA-0"]}], "the local density approximation": [{"method": "LDA", "program": "our DFT code", "values": {"volume": 10.67, "a": 5.548}, "magnetic_order": "antiferromagnetic", "vCPU_hours": 1.5, "longest_run": "Our DFT code, LDA single point (16 atoms, 1,728 k-points, spin-polarised): 76 s on 16 vCPUs (AMD EPYC)"}], "GGAs": [{"method": "AM05", "program": "VASP 6.6.1", "values": {"volume": 10.99, "a": 5.603}, "magnetic_order": "antiferromagnetic"}, {"method": "BLYP", "program": "our DFT code", "values": {"volume": 11.99, "a": 5.767}, "magnetic_order": "antiferromagnetic", "vCPU_hours": 0.3, "longest_run": "Our DFT code, BLYP relaxation (8 atoms, 2,048 k-points, spin-polarised, 5 steps): 17 s on 16 vCPUs (AMD EPYC)"}, {"method": "PBE", "program": "VASP 6.6.1", "values": {"volume": 11.54, "a": 5.695}, "magnetic_order": "antiferromagnetic"}, {"method": "PBE", "program": "our DFT code", "values": {"volume": 11.53, "a": 5.693}, "magnetic_order": "antiferromagnetic", "vCPU_hours": 0.61, "longest_run": "Our DFT code, PBE single point with band energies (8 atoms, 2,744 k-points, bands at 348 k-points, spin-polarised): 40 s on 16 vCPUs (AMD EPYC)"}, {"method": "PBEsol", "program": "our DFT code", "values": {"volume": 11.02, "a": 5.607}, "magnetic_order": "antiferromagnetic", "vCPU_hours": 1.2, "longest_run": "Our DFT code, PBEsol relaxation (16 atoms, 1,728 k-points, spin-polarised, 5 steps): 48 s on 16 vCPUs (AMD EPYC)"}, {"method": "PBEsol", "program": "VASP 6.6.1", "values": {"volume": 11.06, "a": 5.615}, "magnetic_order": "antiferromagnetic"}, {"method": "revPBE", "program": "our DFT code", "values": {"volume": 11.71, "a": 5.722}, "magnetic_order": "antiferromagnetic", "vCPU_hours": 0.45, "longest_run": "Our DFT code, revPBE single point (8 atoms, 2,048 k-points, spin-polarised): 30 s on 4 vCPUs (AMD EPYC)"}, {"method": "RPBE", "program": "our DFT code", "values": {"volume": 11.8, "a": 5.736}, "magnetic_order": "antiferromagnetic", "vCPU_hours": 0.65, "longest_run": "Our DFT code, RPBE relaxation (4 atoms, 9×9×9 k-mesh, spin-polarised, 9 steps): 54 s on 4 vCPUs (AMD EPYC)"}], "GGAs with dispersion forces": [{"method": "BEEF-vdW", "program": "VASP 6.6.1", "values": {"volume": 12.35, "a": 5.825}, "magnetic_order": "antiferromagnetic"}, {"method": "optB86b-vdW", "program": "VASP 6.6.1", "values": {"volume": 11.24, "a": 5.645}, "magnetic_order": "antiferromagnetic"}, {"method": "optB88-vdW", "program": "VASP 6.6.1", "values": {"volume": 11.43, "a": 5.676}, "magnetic_order": "antiferromagnetic"}, {"method": "PBE+D3", "program": "our DFT code", "values": {"volume": 11.22, "a": 5.641}, "magnetic_order": "antiferromagnetic", "vCPU_hours": 0.52, "longest_run": "Our DFT code, PBE+D3 relaxation (4 atoms, 5,488 k-points, spin-polarised, 4 steps): 24 s on 4 vCPUs (AMD EPYC)"}, {"method": "rev-vdW-DF2", "program": "VASP 6.6.1", "values": {"volume": 11.27, "a": 5.65}, "magnetic_order": "antiferromagnetic"}, {"method": "revPBE+D3", "program": "our DFT code", "values": {"volume": 11.15, "a": 5.629}, "magnetic_order": "antiferromagnetic", "vCPU_hours": 0.5, "longest_run": "Our DFT code, revPBE+D3 single point with band energies (8 atoms, 2,744 k-points, bands at 356 k-points, spin-polarised): 28 s on 16 vCPUs (AMD EPYC)"}, {"method": "rVV10", "program": "VASP 6.6.1", "values": {"volume": 11.66, "a": 5.713}, "magnetic_order": "antiferromagnetic"}, {"method": "vdW-DF-cx", "program": "VASP 6.6.1", "values": {"volume": 11.1, "a": 5.62}, "magnetic_order": "antiferromagnetic"}, {"method": "vdW-DF2", "program": "VASP 6.6.1", "values": {"volume": 12.25, "a": 5.809}, "magnetic_order": "antiferromagnetic"}, {"method": "vdW-DF3-opt2", "program": "VASP 6.6.1", "values": {"volume": 11.23, "a": 5.643}, "magnetic_order": "antiferromagnetic"}], "meta-GGAs": [{"method": "LAK", "program": "VASP 6.6.1", "values": {"volume": 14.15}, "magnetic_order": "ferromagnetic", "notes_on_the_results": {"notes": ["Its relaxed structure has space group I4/mmm, to within 0.1 Å."]}}, {"method": "MS2", "program": "VASP 6.6.1", "notes": ["In our tests on magnetic metals, MS2's runs in VASP on one structure settled in states up to 0.17 eV per atom apart."], "values": {"volume": 11.43, "a": 5.675}, "magnetic_order": "ferrimagnetic, undecided"}, {"method": "OFR2", "program": "VASP 6.6.1", "values": {"volume": 11.08, "a": 5.617}, "magnetic_order": "antiferromagnetic"}, {"method": "revTPSS", "program": "VASP 6.6.1", "values": {"volume": 11.04, "a": 5.611}, "magnetic_order": "antiferromagnetic"}, {"method": "r²SCAN", "program": "our DFT code", "values": {"volume": 12.75}, "magnetic_order": "antiferromagnetic, undecided", "vCPU_hours": 0.84, "longest_run": "Our DFT code, r²SCAN single point (8 atoms, 256 k-points, spin-polarised, light settings): 46 s on 4 vCPUs (AMD EPYC)"}, {"method": "r²SCAN", "program": "VASP 6.6.1", "values": {"volume": 12.76}, "magnetic_order": "antiferromagnetic, undecided"}, {"method": "r²SCAN", "program": "ABINIT 10.8.3", "values": {"volume": 12.76}, "magnetic_order": "antiferromagnetic, undecided"}, {"method": "r²SCAN+D3", "program": "our DFT code", "values": {"volume": 12.52}, "magnetic_order": "antiferromagnetic", "vCPU_hours": 0.79, "longest_run": "Our DFT code, r²SCAN+D3 relaxation (8 atoms, 392 k-points, spin-polarised, 16 steps): 24 s on 16 vCPUs (AMD EPYC)"}, {"method": "r²SCAN+D4", "program": "our DFT code", "values": {"volume": 12.59}, "magnetic_order": "antiferromagnetic", "vCPU_hours": 1.0, "longest_run": "Our DFT code, r²SCAN+D4 relaxation (8 atoms, 384 k-points, spin-polarised, 9 steps): 72 s on 16 vCPUs (Intel Xeon)"}, {"method": "r²SCAN+rVV10", "program": "our DFT code", "values": {"volume": 12.57}, "magnetic_order": "antiferromagnetic", "vCPU_hours": 1.3, "longest_run": "Our DFT code, r²SCAN+rVV10 relaxation (8 atoms, 384 k-points, spin-polarised, 9 steps): 56 s on 16 vCPUs (Intel Xeon)"}], "hybrid functionals": [{"method": "B3LYP", "program": "our DFT code", "values": {"volume": 14.12}, "magnetic_order": "antiferromagnetic", "vCPU_hours": 28, "longest_run": "Our DFT code, B3LYP relaxation (8 atoms, 216 k-points, spin-polarised, 6 steps): 62 min on 16 vCPUs (Intel Xeon)"}, {"method": "HSE06", "program": "our DFT code", "values": {"volume": 13.99}, "magnetic_order": "antiferromagnetic", "vCPU_hours": 5.7, "longest_run": "Our DFT code, HSE06 relaxation (8 atoms, 216 k-points, spin-polarised, 6 steps): 10 min on 16 vCPUs (AMD EPYC)"}, {"method": "HSE06+D3", "program": "our DFT code", "values": {"volume": 13.33}, "magnetic_order": "antiferromagnetic", "vCPU_hours": 8.8, "longest_run": "Our DFT code, HSE06+D3 relaxation (8 atoms, 216 k-points, spin-polarised, 5 steps): 12 min on 16 vCPUs (AMD EPYC)"}, {"method": "HSEsol", "program": "our DFT code", "values": {"volume": 13.35}, "magnetic_order": "antiferromagnetic", "vCPU_hours": 7.6, "longest_run": "Our DFT code, HSEsol relaxation (8 atoms, 216 k-points, spin-polarised, 5 steps): 9.0 min on 16 vCPUs (AMD EPYC)"}, {"method": "PBE0", "program": "our DFT code", "values": {"volume": 13.92}, "magnetic_order": "antiferromagnetic", "vCPU_hours": 14, "longest_run": "Our DFT code, PBE0 relaxation (8 atoms, 216 k-points, spin-polarised, 7 steps): 16 min on 16 vCPUs (AMD EPYC)"}, {"method": "r²SCAN0", "program": "our DFT code", "values": {"volume": 14.21}, "magnetic_order": "antiferromagnetic", "vCPU_hours": 14, "longest_run": "Our DFT code, r²SCAN0 relaxation (8 atoms, 216 k-points, spin-polarised, 8 steps): 17 min on 16 vCPUs (AMD EPYC)"}, {"method": "r²SCANh", "program": "our DFT code", "values": {"volume": 13.43}, "magnetic_order": "antiferromagnetic", "vCPU_hours": 7.4, "longest_run": "Our DFT code, r²SCANh relaxation (8 atoms, 216 k-points, spin-polarised, 5 steps): 8.4 min on 16 vCPUs (AMD EPYC)"}]}, "without_a_value": [{"methods": ["PBE+U in our DFT code"], "why": "Our set-up doesn't run it: PBE+U's Hubbard U and elements' energies were fitted to oxides, and don't hold in an alloy."}, {"methods": ["SCAN in VASP"], "why": "Our set-up doesn't run it."}, {"methods": ["r²SCAN-L in VASP"], "why": "Our set-up doesn't run it."}], "notes_on_the_results": {"notes_on_several_methods": [{"methods": ["r²SCAN", "r²SCAN+D3", "r²SCAN+D4", "r²SCAN+rVV10"], "note": "Its relaxed structure has space group I4/mmm."}, {"methods": ["B3LYP", "HSE06", "HSE06+D3", "HSEsol", "PBE0", "r²SCAN0", "r²SCANh"], "note": "Its relaxed structure has space group I4mm."}]}}